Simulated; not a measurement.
{"fragment": "Rh(acac)(cod)", "formula": "RhC13H19O2", "abbreviations": {"acac": "acetylacetonate, C5H7O2", "cod": "1,5-cyclooctadiene, C8H12"}, "face": "Rh(111)", "about": "Part of a network of reactions for the thermal atomic layer deposition of Rh on itself. The slab was cut from the crystal at rev-vdW-DF2's lattice (a = 3.811 Å), and is 6.6 Å thick, with its lowest 50% of atoms held. In rev-vdW-DF2's tests of this slab with Cl, CO and an adatom, a finer k-mesh than the energies' moved an energy of adsorption by up to 0.01 eV (0.6%), a wider cell (where the site was the same) by 0.04 eV (2.1%), and more held layers by 0.06 eV (3.0%), where the percentages are of those energies' mean size. The clean slab has no moment in rev-vdW-DF2, but r²SCAN+rVV10 has a magnetic state that is 3 meV an atom lower, which isn't used.", "method": "Plane-wave PAW DFT. rev-vdW-DF2 made the structures and vibrations, from starts that learned potentials proposed, and r²SCAN+rVV10, optB88-vdW and RPBE are single points on those structures. optB88-vdW is close kin to rev-vdW-DF2, so their agreement shows little, and RPBE has no dispersion, so it binds large fragments too weakly. A star marks what is adsorbed. Each fragment is alone in its cell on a clean face, where a film that grows is crowded and rough. Energies are electronic, with no zero-point energy unless they say so. The slab is Rh100, with its lowest 50 atoms held, in a cell of 1.57 nm² by 25 Å, with a dipole correction. Its k-mesh is 2×2 shifted for structures and 3×3 for energies, which are extrapolated from a Gaussian smearing of 0.2 eV. Each energy had a search for lower electronic states. rev-vdW-DF2's also tested for a magnet, and the other methods have spin only where it found one. Free molecules and solids were relaxed in rev-vdW-DF2 too, in cells and meshes of their own, and each method has one cutoff for them and the slab. Atoms count as bonded within 1.22 times the sum of their covalent radii plus 0.1 Å, and hollows of different stacking aren't told apart. Wavenumbers are with the slab held still, so by the reduced mass the stretch of a bond to one of its atoms is too low, by up to about half where that atom is much the lighter.", "search": "The learned potential PET-MAD relaxed 112 starts, which were made by bringing the free molecule down onto the face, and as that could put its centre on the slab, 72 more that were docked. It then tried 96 changes to the lowest. Another learned potential relaxed 144 more starts. DFT relaxed 4 of the proposed structures. Its metal stayed off the slab. ", "known_errors": ["Against 9 binding energies of H, O and small molecules on Ru, Rh and Ir, derived from measurements, the mean absolute error was 0.33 eV (29% of the mean size) in rev-vdW-DF2, 0.49 (43%) in r²SCAN+rVV10, 0.33 (29%) in optB88-vdW and 0.29 (25%) in RPBE. In rev-vdW-DF2, all of them were too strong. RPBE's error is mostly that of NH₃ and two alkanes, which it binds too weakly or not at all. In rev-vdW-DF2, 7 differences between them of over 0.2 eV (0.61 on average) were 25% off, and 100% had the right sign. So rev-vdW-DF2 missed our pass mark (0.2 eV and 25%, with differences under 50% off and 85% right in sign). Trends between faces are barely tested. No measured case had a halogen, a precursor or a large ligand, or was on Mo or a compound.", "In all 26 whole reactions that were checked against tabulated enthalpies (of metal halides, carbonyls and RuO₄), all four methods put the way from the gaseous precursor to the film too far uphill, by a mean 1.6 to 1.9 eV a molecule (47% to 57% of the mean size). Their spread doesn't show this error, and how it's shared among the steps is unknown.", "A random 75 early fragments were searched again, about three times as hard and from another seed. In rev-vdW-DF2 that found a state over 0.1 eV lower (3% of a mean formation energy) in 6 of them, by at most 0.8 eV. The larger ones among them had had about 50 to 65 starts on PET-MAD, where later ones have 112."], "adsorption_energy_eV": {"reaction": "Rh(acac)(cod)(g) → Rh(acac)(cod)*", "rev-vdW-DF2": -2.69, "r²SCAN+rVV10": -3.38, "optB88-vdW": -2.74, "RPBE": 0.5, "range": "3.88 eV, 167% of their mean size (0.69 eV without RPBE)", "signs": "differ, but only by RPBE's"}, "formation_energy_eV": {"reaction": "Rh(solid) + 13 CH4(g) + 2 H2O(g) → Rh(acac)(cod)* + 18.5 H2(g)", "rev-vdW-DF2": 10.86, "r²SCAN+rVV10": 11.78, "optB88-vdW": 10.59, "RPBE": 16.17, "range": "5.58 eV, 45% of their mean size (1.19 eV without RPBE)", "signs": "agree"}, "desorption": {"about": "Whole, by detailed balance with an ideal gas, assuming that every collision sticks with no barrier, on 15 sites a nm². It may react sooner. The adsorbate's atoms vibrate harmonically on a rigid slab, with imaginary modes and those under 50 cm⁻¹ raised to that, which understates the entropy of what is loosely bound.", "°C": [200, 300, 400], "rev-vdW-DF2_zero_point_change_on_adsorbing_eV": -0.08, "free_energy_of_adsorption_at_10_Pa_eV": {"rev-vdW-DF2": [-1.15, -0.82, -0.49], "r²SCAN+rVV10": [-1.84, -1.51, -1.18], "optB88-vdW": [-1.21, -0.88, -0.55]}, "log10_rate_constant_per_s": {"rev-vdW-DF2": [-8.6, -3.6, -0.1], "r²SCAN+rVV10": [-16.0, -9.7, -5.3], "optB88-vdW": [-9.2, -4.1, -0.5], "range": [7.4, 6.1, 5.2]}, "unbound_at_this_structure_or_too_weakly_bound_for_a_rate_in": ["RPBE"]}, "in_rev-vdW-DF2": {"bonded": "Rh to 2 Rh; C to 1 Rh (×3); O to 1 Rh (×2)", "bonds_to_the_slab_Å": {"Rh1–Rh(s)": [3.01, 3.01], "C6–Rh(s)": [2.19], "O7–Rh(s)": [2.15], "C8–Rh(s)": [2.17], "C10–Rh(s)": [2.15], "O15–Rh(s)": [2.09]}, "own_bonds_Å": {"C2–C6": 1.51, "Rh1–O7": 2.09, "C6–O7": 1.37, "C6–C8": 1.44, "C8–C10": 1.47, "C10–C11": 1.52, "Rh1–O15": 2.13, "C10–O15": 1.39, "Rh1–C16": 2.12, "Rh1–C18": 2.13, "C16–C18": 1.42, "C18–C20": 1.51, "C20–C23": 1.54, "Rh1–C26": 2.15, "C23–C26": 1.52, "Rh1–C28": 2.11, "C26–C28": 1.41, "C28–C30": 1.51, "C16–C33": 1.52, "C30–C33": 1.53}, "bader_charge_e": -0.35, "bader_charges_e": {"Rh1": 0.64, "C2": 0.02, "C6": 0.5, "O7": -1.02, "C8": -0.09, "C10": 0.46, "C11": 0.03, "O15": -1.0, "C16": -0.07, "C18": -0.08, "C20": 0.04, "C23": 0.04, "C26": -0.09, "C28": -0.07, "C30": 0.06, "C33": 0.05}, "work_function_eV": {"clean": 5.42, "with_it": 4.16}, "d_band_centre_of_the_bonded_atoms_when_clean_eV": -1.77, "largest_move_of_a_slab_atom_Å": 0.16, "wavenumbers_cm-1": "46 54 73 78 83 94 119 161 167 171 182 186 237 240 245 248 255 265 300 330 345 370 378 384 398 426 450 479 494 499 522 559 564 642 660 686 767 781 793 814 817 824 850 858 869 875 932 946 959 962 984 988 989 995 1001 1050 1052 1075 1136 1141 1155 1167 1188 1191 1212 1223 1242 1260 1284 1299 1317 1337 1339 1345 1346 1379 1386 1389 1410 1415 1418 1419 1421 1443 1454 1466 2752 2850 2865 2872 2888 2898 2905 2926 2937 2947 2950 2956 2984 2989 3010 3022 3023 3026 3028", "poses_and_their_eV_above_it_on_the_structures_mesh": [["Rh to 2 Rh; C to 1 Rh (×3); O to 1 Rh (×2)", 0.0], ["Rh to 3 Rh; C to 1 Rh (×3); O to 1 Rh; H to 1 Rh", 0.36], ["Rh to 3 Rh; C to 1 Rh (×3); O to 1 Rh", 0.38], ["Rh to 2 Rh; C to 1 Rh (×3); O to 1 Rh (×2)", 0.38]], "structure_Å": "Rh1 0.00 0.00 2.69; C2 -2.04 3.65 2.88; H3 -1.75 3.53 3.94; H4 -1.35 4.40 2.45; H5 -3.06 4.04 2.82; C6 -1.89 2.32 2.19; O7 -0.58 1.93 2.13; C8 -3.03 1.44 2.17; H9 -3.95 1.88 2.58; C10 -3.09 -0.03 2.09; C11 -4.00 -0.73 3.10; H12 -3.55 -0.64 4.11; H13 -4.10 -1.79 2.85; H14 -5.00 -0.27 3.11; O15 -1.87 -0.69 1.97; C16 1.05 0.87 4.32; H17 0.60 1.86 4.44; C18 1.94 0.69 3.23; H19 2.17 1.57 2.61; C20 2.98 -0.41 3.22; H21 3.76 -0.21 3.98; H22 3.51 -0.36 2.24; C23 2.39 -1.82 3.39; H24 2.91 -2.51 2.69; H25 2.59 -2.21 4.41; C26 0.90 -1.90 3.11; H27 0.62 -2.62 2.31; C28 -0.13 -1.62 4.04; H29 -1.10 -2.10 3.84; C30 0.05 -1.13 5.46; H31 -0.93 -0.76 5.80; H32 0.30 -1.98 6.12; C33 1.09 -0.01 5.55; H34 2.10 -0.44 5.67; H35 0.90 0.60 6.45; Rh(s) -1.30 -0.31 0.00; Rh(s) 1.39 -0.24 0.04; Rh(s) -2.68 2.16 0.15; Rh(s) 0.03 2.11 0.08; Rh(s) -3.98 -0.23 0.14"}, "run_times": ["a search for a fragment's poses with the learned potential PET-MAD (135 atoms): 2,110 s on 16 vCPUs (AMD EPYC).", "relaxations with a learned potential, and not DFT (135 atoms): 47 s on one shared H100.", "rev-vdW-DF2 relaxation of a slab, 5 runs (100 to 135 atoms): 59 to 1,104 s each on 16 vCPUs (AMD EPYC).", "rev-vdW-DF2 single point on a slab, with a search for lower electronic states, 3 runs (100 to 135 atoms): 37 to 1,372 s each on 16 vCPUs (AMD EPYC).", "r²SCAN+rVV10 single point on a slab, with a search for lower electronic states, 2 runs (100 to 135 atoms): 352 to 408 s each on 16 vCPUs (AMD EPYC).", "optB88-vdW single point on a slab, with a search for lower electronic states, 2 runs (100 to 135 atoms): 75 to 184 s each on 16 vCPUs (AMD EPYC).", "RPBE single point on a slab, with a search for lower electronic states, 2 runs (100 to 135 atoms): 57 to 136 s each on 16 vCPUs (AMD EPYC).", "rev-vdW-DF2 force constants of an adsorbate by finite differences in the DFT code, 6 runs (135 atoms): 1,721 to 3,195 s each on 16 vCPUs (AMD EPYC)."]}